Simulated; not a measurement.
{"formula": "Ni0.254Rh0.746", "space_group": "Fm-3m", "property": "random alloy", "of": {"alloy": "Ni1-xRhx", "x": 0.746}, "method": {"name": "r²SCAN on a special quasirandom cell of 63 atoms, at 0 K and without the entropy of mixing", "program": "The DFT code, and icet 4.0 for the arrangement", "known_error": "In our tests on eight alloys of two metals, the mixing energy missed the measured or fitted one by 17 meV per atom on average, and by 48 in Cu–Au."}, "notes": ["The cell's spins were started in the ferromagnetic order that was found for Ni. No other start was tried, so a lower state may exist, and a real alloy's spins may be disordered. The mixing energy is taken from each end member's own lowest state, which for Rh has no moments.", "In our tests on metals, r²SCAN made strong magnets' moments 14% too large on average, and gave moments to many that have no magnetic order, which can also shift a mixing energy.", "Spin–orbit coupling is left out, though it is strong on Rh, and can change or remove the moments, and with them the order and any gap.", "The distances are means over each shared site's 12 nearest atoms.", "The formation energy is relative to fcc Rh and ferromagnetic fcc Ni.", "Our list of phases has no other structure of this formula, so none was compared."], "values": {"mixing_energy_meV_per_atom": 35.5, "interaction_parameter_eV_per_shared_site": 0.188, "formation_energy_eV_per_atom": 0.036, "net_spin_moment_μB_per_atom": 0.48, "mean_sizes_of_spin_moments_in_atomic_spheres_μB": {"Rh": 0.36, "Ni": 0.94}, "density_g_per_cm3": 11.63, "volume_Å3_per_atom": 13.09, "volume_above_vegards_law_percent": 1.9, "mean_nearest_neighbour_distances_Å": {"Ni–Ni": 2.61, "Ni–Rh": 2.63, "Rh–Rh": 2.66}}, "structure": {"cell": {"a": 3.741}, "sites": [[{"Ni": 0.254, "Rh": 0.746}, "4a", 0, 0, 0]], "relaxed_in": "r²SCAN", "starting_structure": "one between the relaxed Ni and Rh, both begun in the structure of Ni, which is a measured one from the Crystallography Open Database"}, "ground_state": {"method": "r²SCAN", "program": "dft", "energy_above_hull_meV_per_atom": 36}, "notes_on_the_results": {"notes": ["The mixing energy takes the end members on the cell's own k-points, and would be 35.8 meV per atom with them on their usual meshes. In our tests on small cells of metals, the k-points left errors of up to 4 meV per atom in the mixing energy.", "The structure is the supercell's average, in Ni's symmetry, and the atoms lie up to 0.07 Å from its sites. A learned potential took the relaxation's first steps, and DFT finished it."]}, "run_times": {"this_property": ["r²SCAN single point, 18 runs: from 1 s (1 atom, 9×9×9 k-mesh, spin-polarised) to 94 s (1 atom, 9,072 k-points, spin-polarised) on 4 vCPUs, summing to 3.5 min.", "r²SCAN single point (63 atoms, 144 k-points, spin-polarised): 2.3 h on 32 vCPUs (AMD EPYC).", "r²SCAN relaxation, 5 runs: from 4 s (1 atom, 19×19×19 k-mesh, 4 steps) to 24 s (2 atoms, 4,000 k-points, spin-polarised, 5 steps) on 4 vCPUs, summing to 63 s.", "r²SCAN relaxation, 2 runs (spin-polarised): 27 s (2 atoms, 10,976 k-points, 5 steps) and 2.7 h (63 atoms, 60 k-points, 6 steps) on 16 vCPUs.", "r²SCAN single point with band energies, 2 runs (1 atom): 1 s (15×15×15 k-mesh, bands at 413 k-points) and 10 s (27×27×27 k-mesh, bands at 572 k-points, spin-polarised) on 4 vCPUs.", "The learned potential PET-MAD, first guess at the structure, which DFT may not use (1 atom): 14 s on 4 vCPUs (Intel Xeon).", "The learned potential PET-OMat, relaxations of the shaken end members, with the choice of their supercell (63 atoms): 31 s on 4 vCPUs (Intel Xeon).", "icet and the learned potential PET-OMat, search for a special quasirandom structure, and its relaxation to start DFT from (63 atoms): 25 s on 4 vCPUs (Intel Xeon).", "Together these used 117 vCPU-hours.", "Its runs, timed or not, include those on its pure end members."]}}